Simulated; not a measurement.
{"formula": "MnIr3Ga2", "space_group": "Cmmm", "property": "magnetic ground state among collinear orders", "method": {"name": "r²SCAN", "program": "dft", "known_error": "On metals of V to Ni other than oxides and halides in our tests, it told rightly whether a magnet has a net moment or is an antiferromagnet in 82 of 96, made strong magnets' net moments 14% too large on average, and gave moments to 13 of 22 that have no magnetic order. Its competing phases and elements may have used any of our builds. Put on one zero, their energies agreed within 0.13 meV per atom in nine of ten, but about one magnetic run in fifty ended in another state."}, "notes": ["The moments are spins alone, and a site's is that within a sphere whose radius is about 0.4 of its atom's shortest bond.", "A label such as Ir2 counts that element's sites, in the structure's order.", "The values with spin–orbit coupling rest on a further run, with no atom moved and the spins started along c. All the others leave it out.", "Plain r²SCAN's moments in the antiferromagnetic metals that we tested were about right where the measured ones are large, but 1 to 2 μB too high where those are about 2 μB or less. Plain r²SCAN also gives moments, small or large, to many metals that have no magnetic order."], "caution": "Some of these results are doubtful; see the notes after them.", "values": {"magnetic_order": "antiferromagnetic", "kind_of_order_is_decided_in_this_method": true, "net_moment_μB_per_formula_unit": 0.0, "site_moments_μB": {"Mn": [3.89, -3.89], "Ir2": [0.2, -0.2]}, "with_spin_orbit": {"sizes_of_spin_moments_μB": {"Mn": 3.87, "Ir": {"from": 0.0, "to": 0.2}}}, "without_it_on_the_same_k_points": {"sizes_of_spin_moments_μB": {"Mn": 3.89, "Ir": {"from": 0.0, "to": 0.21}}}, "list_of_orders": [{"order": "the ground state's order (spins opposed in none of the Mn–Mn pairs at 3.00 Å, none at 4.28 Å, all at 4.32 Å and all at 6.06 Å)", "energy_meV_per_magnetic_atom": -16.6}, {"order": "spins opposed in none of the Mn–Mn pairs at 3.00 Å, none at 4.28 Å, all at 4.32 Å and none at 6.06 Å", "energy_meV_per_magnetic_atom": -9.0}, {"order": "parallel spins", "energy_meV_per_magnetic_atom": 0}, {"order": "spins opposed in none of the Mn–Mn pairs at 3.00 Å, none at 4.28 Å, none at 4.32 Å and all at 6.06 Å", "energy_meV_per_magnetic_atom": 11.1}, {"order": "spins opposed in all of the Mn–Mn pairs at 3.00 Å, none at 4.28 Å, all at 4.32 Å and all at 6.06 Å", "energy_meV_per_magnetic_atom": 17.9}]}, "structure": {"cell": {"a": 4.281, "b": 12.855, "c": 6.055}, "sites": [["Mn", "4i", 0, 0.1685, 0], ["Ir", "4k", 0, 0, 0.2533], ["Ir", "8n", 0, 0.3357, 0.2556], ["Ga", "2b", 0.5, 0, 0], ["Ga", "2c", 0.5, 0, 0.5], ["Ga", "4j", 0, 0.1676, 0.5]], "relaxed_in": "r²SCAN", "starting_structure": "a calculated one from the Alexandria database"}, "ground_state": {"method": "r²SCAN", "program": "dft", "energy_above_hull_meV_per_atom": 6}, "notes_on_the_results": {"notes": ["By their coarse meshes of k-points, the list's energies can be several meV off.", "Spins are parallel out to 4.28 Å, and opposed in all of the Mn–Mn pairs at 4.33 Å and in all at 6.05 Å.", "This is the lowest state found from 12 collinear starts. The list's distances and energies, per Mn, are from rougher runs with fewer k-points, on the structure relaxed from parallel spins. With the two compared states relaxed and with the full k-points, this state lies 17.7 meV per Mn below parallel spins. The list leaves out further states, from +14.7 up."]}}